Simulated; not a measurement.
{"formula": "Mg2Cd2TeSe3", "space_group": "C2", "property": "point defect", "of": {"defect": "F on Se's site", "site": ["Se", "4c", 0.25, 0.2359, 0.2595]}, "method": {"name": "r²SCAN+rVV10 supercell at one k-point, searched from several starting structures in PBEsol, corrected for its size, and set against HSE06's band edges", "program": "VASP 6.6.1, with our DFT code for the band edges and the permittivity, and pydefect 0.10.1 for the correction", "known_error": "Twenty donors' levels were 0.15 eV from measured ones on average, but the seven deeper than 0.1 eV were 0.4 off and the worst 1.4; formation energies were 0.5 eV off for Schottky and Frenkel pairs, nearly all in halides, and a like calculation of neutral oxygen vacancies was 0.8 eV off."}, "notes": ["Charges from +1 to −1 were calculated, in a supercell of 48 atoms whose images lie 11.5 Å apart. There, at one mean-value k-point, away from Γ, VASP relaxed 13 defect structures with PBEsol, and then, with r²SCAN+rVV10, the best at each charge that the defect held. A relaxation stops, often at its first step in the second functional, once it is predicted to gain under 4 meV more in the first or 8 meV in the second, and that gain is counted. One that runs out of steps may have up to 50 meV left. The size correction (after Kumagai and Oba) uses a static permittivity of 8.2 to 8.3 by axis. Of two sites it is on the one that is lowest at a charge of +1, by 0.20 eV in PBEsol. Its other charges were started only there, and on another site its levels may differ.", "Only the nearest neighbours are listed, so longer bonds may be left out.", "The remaining notes are on the crystal's structure and ground state.", "The gap in r²SCAN+rVV10 is typically 20 to 30% too narrow, by our tests.", "With spin–orbit coupling a gap in r²SCAN+rVV10 is usually too narrow, so it needn't be nearer the real one than the gap without."], "caution": "Some of these results are doubtful; see the notes after them.", "values": {"host_band_gap_eV": 2.38, "stable_charges": [1, -1], "transition_levels": [{"charges": "+1/-1", "above_valence_band_eV": 1.78, "below_conduction_band_eV": 0.61}], "formation_energy_with_fermi_level_at_valence_band_top_eV": {"+1": -0.09, "0": 2.05, "-1": 3.47}, "formation_energy_with_fermi_level_in_mid_gap_eV": 1.11, "growth_for_these_energies": {"favours_the_defect": "most", "chemical_potentials_from_elements_at_0_K_eV": {"F": -5.06, "Se": -1.45}, "in_equilibrium_with": ["the phases into which the crystal would decompose, in its place", "elemental Cd", "solid CdSe from the Materials Project", "solid MgSe from the Materials Project", "solid MgF₂ from the Materials Project"]}, "capture_of_a_carrier": {"charge_before": -1, "captures": "hole", "zero_phonon_line_eV": 1.42, "relaxation_energy_eV": 0.52, "mean_phonon_energy_meV": 17, "huang_rhys_factor": 29.7, "classical_barrier_to_nonradiative_capture_eV": 0.4, "emission_peak_if_radiative_eV": 0.91, "emission_width_at_300_K_eV": 0.39}}, "structure": {"cell": {"a": 13.672, "b": 6.128, "c": 6.129, "beta": 116.44}, "sites": [["Mg", "4c", 0.132, 0, 0.3975], ["Cd", "4c", 0.128, 0.4753, 0.8691], ["Te", "2a", 0, 0.7496, 0], ["Se", "2b", 0, 0.2245, 0.5], ["Se", "4c", 0.25, 0.2359, 0.2595]], "relaxed_in": "r²SCAN+rVV10", "starting_structure": "a calculated one from the Open Quantum Materials Database"}, "ground_state": {"method": "r²SCAN+rVV10", "program": "our DFT code", "energy_above_hull_meV_per_atom": 49, "magnetic_order": "none"}, "notes_on_the_results": {"notes": ["Aligned by the mean electrostatic potential, HSE06's valence-band top lies 0.28 eV below r²SCAN+rVV10's, and its conduction-band bottom 0.14 eV above r²SCAN+rVV10's, whose gap is 1.96 eV with the supercell's settings. These values leave out spin–orbit coupling, which narrows the ground state's gap by 0.15 eV. Unless it is said below, a deep level stays put while those edges move, so its depth changes by that edge's shift.", "The level (+1/−1) takes more than one electron at once (negative U), and there the charge 0 lies 0.36 eV higher.", "At a charge of +1, it has 2 Mg at 1.91 Å, where Se had 2 Mg at 2.57 Å and 2 Cd at 2.67 Å (of which 2 Cd are now 4.03 to 4.10 Å away), and lies 1.0 Å off the site, and 2 Cd atoms have moved 0.7 to 0.8 Å away from the defect's site. At a charge of −1, it has 2 Mg at 1.90 Å, where Se had 2 Mg at 2.57 Å and 2 Cd at 2.67 Å (of which 2 Cd are now 3.28 to 3.35 Å away), and lies 1.4 Å off the site, and 2 Cd atoms have moved 0.7 to 0.8 Å towards the defect's site.", "These energies put the crystal 49 meV per atom above its competing phases of other formulas, so it is taken as level with them, which narrows the chemical potentials' range or fixes them.", "At a charge of −1 the defect can capture a hole from the valence-band top, which frees 1.42 eV. The atoms then move, by 8.3 amu^½ Å in mass-weighted distance, and give 0.52 eV to phonons, so the emission peaks at 0.91 eV. Of that relaxation, 0.10 eV is the correction for the cell's size, mostly for the ions' polarisation beyond it. The motion and its forces are only those within the cell. By the forces that set off that motion, the phonons' mean energy is 17 meV, and so the Huang–Rhys factor is 30. That makes the band 0.22 eV wide at half its height in the cold, and 0.39 eV at 300 K. The two states' parabolas cross 0.40 eV up, which is the classical barrier to capture without light. Any error in HSE06's gap passes into these energies. This capture is at the level (0/−1), 1.42 eV above the valence-band top and 0.96 eV below the conduction-band bottom. That isn't among the levels above, since the state at a charge of 0 misses being stable by 0.36 eV where it comes nearest. In that state, with one unpaired electron and 53% of the atoms' spin on two Cd and one Te, it has 2 Mg at 1.91 Å, where Se had 2 Mg at 2.57 Å and 2 Cd at 2.67 Å (of which 2 Cd are now 3.40 to 3.48 Å away), and lies 1.1 Å off the site. Stiff modes rule the phonons' mean energy, so the Huang–Rhys factor is a lower bound. In our tests in GaN, this method's emission peaks were 0.15 to 0.9 eV too low.", "F₂ is taken as no richer than at 1000 K and 1 bar, and all else is at 0 K. With the Fermi level less than 0.09 eV above the valence-band top its energy is below zero, so it would form until it had pushed the Fermi level back."]}, "run_times": {"this_property": ["Our DFT code, r²SCAN single point, 2 runs (8 atoms): 8 s (36 k-points) and 30 s (200 k-points) on 4 vCPUs.", "Our DFT code, r²SCAN single point with band energies (8 atoms, 36 k-points, bands at 106 k-points): 9 s on 16 vCPUs (AMD EPYC).", "Our DFT code, r²SCAN single point with band energies, 2 runs (8 atoms): 8 s (75 k-points, bands at 4 k-points) and 13 s (36 k-points, bands at 5 k-points) on 4 vCPUs.", "Our DFT code, HSE06 single point (8 atoms, 48 k-points): 44 s on 16 vCPUs (AMD EPYC).", "Our DFT code, r²SCAN DFPT Γ-point phonons, permittivity and Born charges with their ground state (8 atoms, 72 k-points, 7×7×7 k-mesh for the density and further k-points of its own for the field's response): 2.6 min on 16 vCPUs (AMD EPYC).", "pydefect, finite-size charge corrections, 16 runs: 2 to 3 s each on 4 vCPUs (AMD EPYC), summing to 46 s.", "Its runs, timed or not, include those on the perfect crystal, and any on an element, but not those behind its hull of competing phases."]}}